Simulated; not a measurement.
{"material": "amorphous Si₇₀Al₃₀ oxynitride with 15% N", "nominal_atomic_percent": {"Al": 11.03, "N": 9.49, "O": 53.76, "Si": 25.73}, "how_its_cells_were_made": "The learned potential PET-MAD-S 1.6 cooled 6 melts of about 99 atoms (starting temperature 4000 to 4400 K) at 88 to 98 K/ps, with its pressure corrected to DFT's, to 45% of their starting temperature, and then to 300 K in a few ps. VASP, in r²SCAN+rVV10 without spin, then relaxed each glass's atoms and volume at 0 K. Springs kept the hot anions from pairing. So fast a quench leaves more disorder than a real glass has, and the composition may really crystallise or unmix.", "cell": "Number 1 of 6. One cell's values scatter about the glass's.", "atoms_in_the_cell": {"Al": 11, "N": 9, "O": 53, "Si": 25}, "structure": {"method": "A learned potential's quench, last relaxed in r²SCAN+rVV10 by our DFT code.", "cubic_cell_side_angstrom": 10.752, "positions_angstrom": {"Al": [[3.89, 1.82, 10.75], [2.66, 9.86, 1.09], [8.59, 5.35, 5.26], [5.39, 5.7, 6.43], [1.14, 4.03, 6.43], [10.31, 0.7, 8.36], [1.93, 1.37, 2.69], [2.59, 4.62, 3.42], [9.94, 2.58, 3.85], [3.27, 2.48, 5.08], [2.46, 10.49, 8.74]], "N": [[6.89, 6.02, 5.46], [8.28, 2.1, 2.74], [3.15, 2.73, 3.22], [4.36, 6.81, 5.44], [9.67, 9.84, 8.9], [9.1, 10.18, 3.04], [2.07, 0.93, 4.91], [6.4, 8.88, 5.16], [7.2, 0.65, 4.91]], "O": [[0.42, 0.32, 6.91], [10.32, 9.06, 0.91], [1.82, 4.84, 1.87], [5.73, 0.03, 7.2], [10.68, 5.46, 10.64], [5.74, 2.64, 3.6], [0.16, 8.42, 3.63], [9.85, 7.57, 7.26], [2.46, 4.15, 5.21], [5.0, 4.69, 7.75], [9.86, 0.96, 4.82], [3.99, 0.35, 9.47], [0.24, 2.85, 5.41], [0.4, 2.16, 2.71], [7.52, 8.54, 8.05], [5.94, 7.08, 3.14], [8.69, 4.25, 9.1], [10.48, 6.2, 2.41], [8.99, 9.67, 6.11], [0.93, 7.45, 8.91], [6.67, 0.39, 2.22], [5.27, 6.31, 0.78], [9.23, 1.96, 7.94], [7.97, 8.69, 10.66], [3.01, 0.82, 1.21], [2.79, 2.92, 10.04], [0.63, 5.33, 7.39], [6.55, 10.58, 9.59], [5.56, 8.18, 9.73], [5.36, 2.18, 8.85], [2.09, 9.37, 10.14], [3.37, 7.03, 9.85], [1.67, 2.89, 7.63], [4.48, 4.81, 2.81], [2.8, 8.95, 4.7], [2.94, 10.13, 7.12], [8.99, 4.2, 3.74], [9.09, 4.24, 6.48], [0.12, 3.04, 9.9], [1.74, 7.45, 6.45], [10.08, 6.28, 4.98], [6.99, 3.09, 7.21], [1.48, 7.26, 0.8], [9.04, 3.83, 0.93], [1.9, 6.48, 4.05], [3.95, 8.68, 1.12], [4.99, 2.71, 1.03], [1.32, 10.26, 2.3], [4.5, 2.56, 6.31], [6.94, 4.74, 2.15], [8.89, 0.38, 0.45], [1.21, 0.93, 9.22], [4.49, 0.15, 5.0]], "Si": [[1.94, 7.71, 10.08], [0.54, 1.23, 5.63], [9.03, 8.91, 7.56], [4.61, 3.12, 2.52], [4.55, 7.58, 0.09], [6.8, 1.46, 3.49], [0.77, 5.85, 1.22], [3.03, 10.35, 5.51], [2.8, 7.41, 5.23], [8.51, 3.38, 7.69], [8.68, 10.51, 4.76], [1.51, 2.59, 9.19], [5.94, 10.36, 5.6], [8.29, 0.51, 1.93], [6.9, 8.98, 9.48], [9.29, 9.64, 10.55], [5.45, 0.56, 8.67], [0.23, 6.83, 3.82], [10.59, 9.5, 2.47], [5.41, 3.15, 7.5], [0.57, 6.9, 7.43], [9.78, 4.16, 10.28], [8.24, 3.81, 2.3], [5.98, 7.36, 4.77], [5.71, 5.8, 2.23]]}}, "density": {"method": "The volume that VASP's r²SCAN+rVV10 gave after the learned potential's quench.", "known_error": "It was 4% from the measured density (root mean square) in 45 oxide glasses and dense films.", "g_per_cm3": 2.64}, "thermal_conductivity": {"method": "Calculated by the harmonic theory of Allen and Feldman, in r²SCAN+rVV10 without spin, by our plane-wave PAW DFT code. That relaxed the cell's atoms again at its volume, to 0.003 eV/Å, and found its force constants by perturbation theory, at 500 eV and Γ. They were interpolated to 4×4×4 wavevectors, with the long-ranged forces of the Born charges. A mode's diffusivity sums its couplings to the others by the heat flux, and we gave that sum's delta function a Gaussian's standard deviation of 1.6 meV, which is four spacings of the lower half of the modes. The modes have Bose–Einstein statistics, and the structure is frozen at every temperature. Anharmonicity, the long free paths of sound waves, any electrons' heat and a film's interfaces are left out.", "known_error": "It usually reads low, and it failed its check on films. For about 55 bulk oxide glasses at room temperature, it gave a median 0.8 of the measured value, and 0.65 to 1.1 for eight in ten. About a quarter of those were measured as diffusivities, which we multiplied by our own heat capacities. For 19 oxide and nitride films the median was 0.8 too, but that range was 0.5 to 1.6, and it predicted the changes between one laboratory's films no better than assuming none. In–Zn and In–Ga–Zn oxides read 0.45 to 0.75, and no oxide of Hf or Zr could be checked. Other temperatures are nearly unchecked, and the cold values can be much lower still, as Si₃N₄'s was at 100 K.", "at_300_k_w_per_m_k": 1.08, "along_x_y_and_z_at_300_k_w_per_m_k": [1.16, 0.981, 1.08], "by_temperature_w_per_m_k": {"100 K": 0.481, "150 K": 0.705, "200 K": 0.866, "250 K": 0.986, "300 K": 1.08, "400 K": 1.2, "500 K": 1.27, "600 K": 1.32}}, "dielectric_response": {"method": "Perturbation theory in r²SCAN+rVV10 by our DFT code, on a shifted 2×2×2 mesh, with the ions' part from the harmonic modes at Γ. One soft mode can dominate that part in a cell.", "known_error": "These weren't themselves checked against measurements. In 356 oxide cells both constants were a median 2% above those of a method in VASP, whose static constant erred by about 25% against measured oxides. That one was 1.6 to 1.8 times too high for five of nine films with much La or Zr, and only 0.4 to 0.6 of the four highest measured constants, those of Nb₂O₅, SrTa₂O₆, LaLuO₃ and a bismuth borate.", "electronic_dielectric_constant": 2.63, "static_dielectric_constant": 7.1, "mean_born_charges_e": {"Al": 2.72, "N": -2.07, "O": -1.73, "Si": 3.22}}, "run_times": ["r²SCAN+rVV10 relaxation, perturbation theory with a field and Allen–Feldman sums in our DFT code (98 atoms): 358 s on 16 vCPUs (AMD EPYC)."]}